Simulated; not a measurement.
{"formula": "Ca3Fe2O5Br2", "space_group": "I4/mmm", "property": "magnetic ground state among collinear orders", "method": {"name": "r²SCAN+U+rVV10 (U = 2.5 eV on Fe)", "program": "dft", "known_error": "On oxides and halides with a U in our tests, it told rightly whether a magnet has a net moment or is an antiferromagnet in 158 of 184, missed measured ordered moments by 0.3 μB on average, and gave an order to 10 of 11 that really have none. Its competing phases and elements may have used any of our builds. Put on one zero, their energies agreed within 0.13 meV per atom in nine of ten, but about one magnetic run in fifty ended in another state."}, "notes": ["The moments are spins alone, and a site's is that within a sphere whose radius is about 0.4 of its atom's shortest bond.", "In our tests on oxides, the gap in r²SCAN with a U missed measured ones by 0.5 eV on average, and was about as often too wide as too narrow."], "caution": "Some of these results are doubtful; see the notes after them.", "values": {"magnetic_order": "antiferromagnetic", "kind_of_order_is_decided_in_this_method": true, "net_moment_μB_per_formula_unit": 0.0, "site_moments_μB": {"Fe": [3.76, -3.76]}, "list_of_orders": [{"order": "the ground state's order (spins opposed in all of the Fe–Fe pairs at 3.79 Å, all at 3.89 Å and half at 9.10 Å)", "energy_meV_per_magnetic_atom": -317}, {"order": "spins opposed in none of the Fe–Fe pairs at 3.79 Å, all at 3.89 Å and half at 9.10 Å", "energy_meV_per_magnetic_atom": -232}, {"order": "spins opposed in all of the Fe–Fe pairs at 3.79 Å, half at 3.89 Å and half at 9.10 Å", "energy_meV_per_magnetic_atom": -223}, {"order": "spins opposed in none of the Fe–Fe pairs at 3.79 Å, half at 3.89 Å and half at 9.10 Å", "energy_meV_per_magnetic_atom": -127}, {"order": "parallel spins", "energy_meV_per_magnetic_atom": 0}]}, "structure": {"cell": {"a": 3.867, "c": 24.987}, "sites": [["Ca", "2a", 0, 0, 0], ["Ca", "4e", 0, 0, 0.1412], ["Fe", "4e", 0, 0, 0.4248], ["O", "2b", 0, 0, 0.5], ["O", "8g", 0, 0.5, 0.0849], ["Br", "4e", 0, 0, 0.3037]], "relaxed_in": "r²SCAN+U+rVV10 (U = 2.5 eV on Fe)", "starting_structure": "a calculated one from the Materials Project"}, "ground_state": {"method": "r²SCAN+U+rVV10", "program": "dft", "energy_above_hull_meV_per_atom": 8}, "notes_on_the_results": {"notes": ["By their coarse meshes of k-points, the list's energies can be several meV off.", "Spins are opposed in all of the Fe–Fe pairs at 3.76 Å and in all at 3.87 Å. The pairs that O bridges at over 140° are Fe–O–Fe at 3.76 Å (180°) and 3.87 Å (166°), all opposed.", "This is the lowest state found from nine collinear starts. The list's distances and energies, per Fe, are from rougher runs with fewer k-points, on the structure relaxed from parallel spins. With the two compared states relaxed and with the full k-points, this state lies 324 meV per Fe below parallel spins. The list leaves out further states, from −108 up."]}}